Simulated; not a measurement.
{"material": "TiC on diamond(001)", "family": "contacts to diamond", "design": {"semiconductor": "diamond", "face": "(001)", "contact": "TiC", "termination": null}, "name": "TiC on diamond(001)", "semiconductor": "diamond", "semiconductor_face": "(001)", "contact": "TiC", "contact_structure": "rock salt", "contact_space_group": "Fm-3m", "spin": "none, so any magnetic order is left out", "terminating_element": null, "segregated_element": null, "method": "Periodic cells of alternating semiconductor and contact, each with two interfaces and its own orientation of the contact, which takes the strain. The learned potential PET-MAD chose each cell's endings and arrangement. Our DFT code then relaxed all but the semiconductor's middle in r²SCAN (PAW, 480 eV). A barrier joins r²SCAN's Fermi level to the bulk's HSE06 band edges through the electrostatic potential in that middle, with spin–orbit coupling in the valence edge. It and the interface energy are means of the cell's two interfaces. The interface energy is against the bulk semiconductor and the strained contact, whose strain energy is the learned potential's, at the chemical potentials given, which are in the middle of any range that is left free, and against the pure element for any added atoms. That with no reservoir has each cell at the potentials that favour it least, of those that the two crystals allow. A relaxation has settled once its forces are under 0.12 eV/Å and the next step promises under 0.03 eV, or once they are under 0.35 eV/Å and two steps have gained under 0.03 eV.", "check_against_measurements": {"summary": "This method failed its comparison with measurements on such contacts. Against published hole barriers of 38 contacts on bare or terminated diamond, it was 0.62 eV off (root mean square), and 0.31 eV too high on average. The difference between two contacts or terminations was 0.66 eV off, which ties with the 0.67 eV of predicting none. Compounds and interface energies are unchecked. That comparison came before terminated faces were made to keep their order, and a rerun of most of those cases was no better. The calculated gap is 5.30 eV, against a measured 5.47 (as quoted by Baumann and Nemanich, Journal of Applied Physics 83, 2072, 1998). So these values are this method's, and aren't known to be a real contact's.", "properties": {}}, "notes": ["every interface is clean and at 0 K; the search lets the outer 3 to 4 Å of each crystal mix, which for a reactive metal can take up most or all of the contact, as that may be only 11 Å thick", "the search is short and can miss the lowest arrangement, and the barriers have no image lowering or band bending", "the k-mesh is shifted to leave out the zone's centre, so states at a band's very edge aren't sampled; a negative barrier means that the Fermi level lies in the band, and its size is rough", "VASP supplied the band edges' small steps from the k-mesh to the true extrema, and the spin–orbit shift"], "electron_barrier_eV": 3.85, "hole_barrier_eV": 1.45, "hse06_band_gap_eV": 5.3, "interface_energy_J_per_m2": 4.03, "interface_energy_with_no_reservoir_J_per_m2": 4.03, "values_are": "means over the cells", "cells_without_a_result": 0, "barrier_standard_error_eV": 0.1, "barrier_standard_error_is": "from the 0.14 eV by which such a contact's cells usually scatter", "chemical_potentials_against_the_elements_eV": {"C": 0.0, "Ti": -2.09}, "cells": [{"contact_face": "(111)", "contact_strains_percent": [-1.3, -5.0], "area_angstrom2": 38.0, "formula": "C157Ti30", "electron_barrier_eV": 3.93, "hole_barrier_eV": 1.37, "interface_energy_J_per_m2": 3.72, "k_mesh": [6, 4, 1], "largest_force_eV_per_angstrom": 0.302, "relaxation_settled": true, "thickest_mixed_layer_angstrom": 0.0, "contact_atoms": 55, "contact_atoms_over_3.6_angstrom_from_the_semiconductors": 35, "structure_from_the_learned_potential": {"lattice_angstrom": [[-5.035, 0.0, 0.0], [-2.518, -7.553, 0.0], [0.759, -1.025, 34.516]], "species": ["Ti", "Ti", "Ti", "Ti", "Ti", "C", "C", "C", "C", "C", "Ti", "Ti", "Ti", "Ti", "Ti", "C", "C", "C", "C", "C", "C", "C", "C", "C", "C", "C", "C", "C", "C", "C", "C", "C", "C", "C", "C", "C", "C", "C", "C", "C", "C", "C", "C", "C", "C", "C", "C", "C", "C", "C", "C", "C", "C", "C", "C", "C", "C", "C", "C", "C", "C", "C", "C", "C", "C", "C", "C", "C", "C", "C", "C", "C", "C", "C", "C", "C", "C", "C", "C", "C", "C", "C", "C", "C", "C", "C", "C", "C", "C", "C", "C", "C", "C", "C", "C", "C", "C", "C", "C", "C", "C", "C", "C", "C", "C", "C", "C", "C", "C", "C", "C", "C", "C", "C", "C", "C", "C", "C", "C", "C", "C", "C", "C", "C", "C", "C", "C", "C", "C", "C", "C", "C", "C", "C", "C", "C", "C", "C", "C", "C", "C", "C", "C", "C", "C", "C", "C", "Ti", "Ti", "Ti", "Ti", "Ti", "C", "C", "C", "C", "C", "Ti", "Ti", "Ti", "Ti", "Ti", "C", "C", "C", "C", "C", "Ti", "Ti", "Ti", "Ti", "Ti", "C", "C", "C", "C", "C", "Ti", "Ti", "Ti", "Ti", "Ti", "C", "C", "C", "C", "C"], "cartesian_positions_angstrom": [[-2.235, -5.787, -13.901], [-4.753, -4.267, -13.901], [-2.247, -2.747, -13.866], [-4.765, -7.308, -13.865], [-4.748, -1.251, -13.863], [-3.084, -4.267, -12.587], [-5.601, -5.788, -12.585], [-3.092, -1.251, -12.576], [-5.569, -2.775, -12.54], [-3.051, -7.28, -12.541], [-3.876, -5.786, -11.476], [-6.396, -4.267, -11.475], [-1.319, -1.25, -11.404], [-3.837, -2.76, -11.233], [-6.355, -7.29, -11.232], [-4.983, -1.256, -9.861], [-2.59, -1.258, -9.836], [-2.507, -5.842, -9.711], [-5.024, -4.219, -9.711], [-2.543, -4.192, -9.671], [-5.058, -5.866, -9.672], [-1.273, -1.255, -9.015], [-3.789, -1.257, -8.97], [-3.784, -6.197, -8.886], [-6.301, -3.861, -8.887], [-6.303, -6.187, -8.869], [-3.789, -3.865, -8.87], [-1.263, -2.537, -8.078], [-3.783, -7.524, -8.084], [-3.786, -2.546, -8.046], [-6.306, -7.516, -8.046], [-6.301, -5.015, -7.885], [-3.786, -5.036, -7.889], [-5.039, -7.539, -7.162], [-2.529, -2.527, -7.162], [-5.041, -2.521, -7.158], [-2.531, -7.539, -7.163], [-5.042, -5.034, -7.044], [-2.528, -5.027, -7.044], [-2.527, -1.256, -6.272], [-5.05, -1.248, -6.268], [-5.041, -6.306, -6.207], [-5.041, -3.762, -6.205], [-2.521, -6.303, -6.207], [-2.517, -3.759, -6.205], [-1.269, -1.244, -5.367], [-3.789, -1.252, -5.366], [-3.781, -6.301, -5.331], [-1.264, -3.756, -5.322], [-6.298, -6.302, -5.323], [-3.779, -3.764, -5.326], [-3.776, -2.508, -4.455], [-1.258, 0.004, -4.449], [-3.778, -0.0, -4.453], [-1.26, -2.498, -4.452], [-6.292, -5.029, -4.442], [-3.776, -5.035, -4.442], [-5.036, -5.036, -3.561], [-5.036, -2.518, -3.561], [-2.518, -5.036, -3.561], [-2.518, -2.518, -3.561], [-2.518, 0.0, -3.561], [0.0, 0.0, -3.561], [-5.036, -3.777, -2.67], [-5.036, -1.259, -2.67], [-2.518, -3.777, -2.67], [-2.518, -1.259, -2.67], [-5.036, -6.294, -2.67], [-2.518, -6.294, -2.67], [-3.777, -6.294, -1.78], [-3.777, -3.777, -1.78], [-6.294, -6.294, -1.78], [-6.294, -3.777, -1.78], [-1.259, -1.259, -1.78], [-3.777, -1.259, -1.78], [-3.777, -5.036, -0.89], [-3.777, -2.518, -0.89], [-6.294, -5.036, -0.89], [-1.259, -2.518, -0.89], [-1.259, 0.0, -0.89], [-3.777, 0.0, -0.89], [-2.518, -7.553, 0.0], [-2.518, -5.036, 0.0], [-5.036, -7.553, 0.0], [-5.036, -5.036, 0.0], [-5.036, -2.518, 0.0], [-2.518, -2.518, 0.0], [-2.518, -6.294, 0.89], [-2.518, -3.777, 0.89], [-5.036, -6.294, 0.89], [-5.036, -3.777, 0.89], [-5.036, -1.259, 0.89], [-2.518, -1.259, 0.89], [-3.777, -1.259, 1.78], [-6.294, -6.294, 1.78], [-1.259, -1.259, 1.78], [-3.777, -6.294, 1.78], [-3.777, -3.777, 1.78], [-1.259, -3.777, 1.78], [-6.294, -7.553, 2.67], [-6.294, -5.036, 2.67], [-3.777, -7.553, 2.67], [-3.777, -5.036, 2.67], [-3.777, -2.518, 2.67], [-1.259, -2.518, 2.67], [-2.518, -2.518, 3.561], [-5.036, -7.553, 3.561], [-5.036, -2.518, 3.561], [-2.518, -7.553, 3.561], [-2.518, -5.036, 3.561], [-5.036, -5.036, 3.561], [-2.523, -6.282, 4.438], [-5.034, -1.27, 4.44], [-2.513, -1.27, 4.438], [-5.039, -6.286, 4.434], [-5.032, -3.777, 4.47], [-2.511, -3.775, 4.473], [-3.784, -6.279, 5.316], [-1.257, -1.271, 5.32], [-3.774, -1.276, 5.317], [-6.296, -6.282, 5.318], [-1.25, -3.772, 5.376], [-3.774, -3.772, 5.378], [-3.77, -0.006, 6.151], [-3.773, -7.55, 6.148], [-6.289, -5.039, 6.269], [-3.779, -2.507, 6.273], [-3.781, -5.045, 6.269], [-1.26, -2.507, 6.27], [-5.029, -7.552, 6.99], [-5.031, -0.002, 6.988], [-2.517, -2.485, 7.16], [-2.511, -5.069, 7.149], [-5.039, -5.061, 7.196], [-5.044, -2.489, 7.194], [-2.51, -1.159, 7.984], [-2.514, -6.394, 7.981], [-5.034, -1.157, 7.992], [-5.034, -6.395, 7.99], [-2.506, -3.78, 8.081], [-5.036, -3.775, 8.127], [-3.76, -0.833, 8.778], [-3.761, -6.719, 8.779], [-1.274, -0.81, 8.824], [-6.31, -6.743, 8.821], [-3.714, -3.776, 8.942], [-1.315, -3.783, 8.978], [-2.46, -2.267, 10.345], [-2.462, -5.288, 10.345], [-4.978, -3.78, 10.517], [-4.935, -0.762, 10.591], [-4.935, -6.798, 10.588], [-5.764, -2.257, 11.653], [-5.764, -5.305, 11.652], [-3.215, -0.765, 11.7], [-3.207, -3.782, 11.692], [-3.215, -6.798, 11.701], [-4.05, -2.286, 12.98], [-1.549, -3.782, 12.976], [-4.05, -5.278, 12.98], [-1.544, -0.766, 13.015], [-6.579, -6.798, 13.014], [-4.884, -6.803, 14.262], [-2.37, -5.292, 14.252], [-4.889, -3.784, 14.251], [-2.369, -2.275, 14.253], [-4.884, -0.765, 14.263], [-5.715, -2.274, 15.538], [-3.198, -0.764, 15.544], [-3.198, -6.804, 15.542], [-5.715, -5.293, 15.536], [-3.198, -3.783, 15.537], [-1.51, -0.765, 16.818], [-6.546, -6.806, 16.816], [-4.029, -5.295, 16.813], [-1.512, -3.785, 16.815], [-4.027, -2.275, 16.816], [-4.859, -3.784, 18.093], [-2.34, -2.275, 18.095], [-4.858, -0.765, 18.096], [-4.858, -6.807, 18.089], [-2.34, -5.295, 18.087], [-5.685, -2.276, 19.379], [-3.169, -0.768, 19.378], [-3.173, -6.81, 19.369], [-5.691, -5.295, 19.368], [-3.169, -3.784, 19.378]]}, "structure_relaxed_in_r2scan": {"lattice_angstrom": [[-5.035, 0.0, 0.0], [-2.518, -7.553, 0.0], [0.811, -1.01, 34.445]], "species": ["Ti", "Ti", "Ti", "Ti", "Ti", "C", "C", "C", "C", "C", "Ti", "Ti", "Ti", "Ti", "Ti", "C", "C", "C", "C", "C", "C", "C", "C", "C", "C", "C", "C", "C", "C", "C", "C", "C", "C", "C", "C", "C", "C", "C", "C", "C", "C", "C", "C", "C", "C", "C", "C", "C", "C", "C", "C", "C", "C", "C", "C", "C", "C", "C", "C", "C", "C", "C", "C", "C", "C", "C", "C", "C", "C", "C", "C", "C", "C", "C", "C", "C", "C", "C", "C", "C", "C", "C", "C", "C", "C", "C", "C", "C", "C", "C", "C", "C", "C", "C", "C", "C", "C", "C", "C", "C", "C", "C", "C", "C", "C", "C", "C", "C", "C", "C", "C", "C", "C", "C", "C", "C", "C", "C", "C", "C", "C", "C", "C", "C", "C", "C", "C", "C", "C", "C", "C", "C", "C", "C", "C", "C", "C", "C", "C", "C", "C", "C", "C", "C", "C", "C", "C", "Ti", "Ti", "Ti", "Ti", "Ti", "C", "C", "C", "C", "C", "Ti", "Ti", "Ti", "Ti", "Ti", "C", "C", "C", "C", "C", "Ti", "Ti", "Ti", "Ti", "Ti", "C", "C", "C", "C", "C", "Ti", "Ti", "Ti", "Ti", "Ti", "C", "C", "C", "C", "C"], "cartesian_positions_angstrom": [[-2.258, -5.794, -13.918], [-4.776, -4.28, -13.917], [-2.26, -2.756, -13.884], [-4.778, -7.319, -13.883], [-4.761, -1.26, -13.888], [-3.095, -4.274, -12.592], [-5.613, -5.799, -12.595], [-3.119, -1.259, -12.574], [-5.597, -2.793, -12.543], [-3.079, -7.282, -12.539], [-3.895, -5.779, -11.474], [-6.415, -4.297, -11.473], [-1.336, -1.262, -11.414], [-3.855, -2.769, -11.261], [-6.373, -7.307, -11.26], [-4.98, -1.261, -9.888], [-2.565, -1.26, -9.843], [-2.497, -5.848, -9.724], [-5.015, -4.222, -9.723], [-2.532, -4.185, -9.682], [-5.052, -5.89, -9.686], [-1.255, -1.265, -9.028], [-3.782, -1.26, -8.972], [-3.776, -6.203, -8.889], [-6.293, -3.867, -8.886], [-6.297, -6.197, -8.869], [-3.779, -3.876, -8.865], [-1.254, -2.541, -8.084], [-3.771, -7.535, -8.092], [-3.781, -2.545, -8.05], [-6.301, -7.527, -8.057], [-6.294, -5.031, -7.892], [-3.777, -5.044, -7.89], [-5.036, -7.543, -7.174], [-2.516, -2.525, -7.162], [-5.038, -2.53, -7.157], [-2.52, -7.547, -7.164], [-5.036, -5.041, -7.046], [-2.517, -5.039, -7.045], [-2.513, -1.252, -6.272], [-5.036, -1.26, -6.268], [-5.036, -6.313, -6.212], [-5.038, -3.769, -6.211], [-2.52, -6.313, -6.212], [-2.516, -3.765, -6.213], [-1.258, -1.262, -5.364], [-3.774, -1.26, -5.365], [-3.777, -6.307, -5.33], [-1.258, -3.756, -5.332], [-6.296, -6.304, -5.328], [-3.777, -3.758, -5.333], [-3.777, -2.511, -4.45], [-1.259, -0.007, -4.453], [-3.776, -0.004, -4.454], [-1.259, -2.511, -4.448], [-6.294, -5.028, -4.449], [-3.777, -5.033, -4.451], [-5.036, -5.036, -3.561], [-5.036, -2.518, -3.561], [-2.518, -5.036, -3.561], [-2.518, -2.518, -3.561], [-2.518, 0.0, -3.561], [0.0, 0.0, -3.561], [-5.036, -3.777, -2.67], [-5.036, -1.259, -2.67], [-2.518, -3.777, -2.67], [-2.518, -1.259, -2.67], [-5.036, -6.294, -2.67], [-2.518, -6.294, -2.67], [-3.777, -6.294, -1.78], [-3.777, -3.777, -1.78], [-6.294, -6.294, -1.78], [-6.294, -3.777, -1.78], [-1.259, -1.259, -1.78], [-3.777, -1.259, -1.78], [-3.777, -5.036, -0.89], [-3.777, -2.518, -0.89], [-6.294, -5.036, -0.89], [-1.259, -2.518, -0.89], [-1.259, 0.0, -0.89], [-3.777, 0.0, -0.89], [-2.518, -7.553, 0.0], [-2.518, -5.036, 0.0], [-5.036, -7.553, 0.0], [-5.036, -5.036, 0.0], [-5.036, -2.518, 0.0], [-2.518, -2.518, 0.0], [-2.518, -6.294, 0.89], [-2.518, -3.777, 0.89], [-5.036, -6.294, 0.89], [-5.036, -3.777, 0.89], [-5.036, -1.259, 0.89], [-2.518, -1.259, 0.89], [-3.777, -1.259, 1.78], [-6.294, -6.294, 1.78], [-1.259, -1.259, 1.78], [-3.777, -6.294, 1.78], [-3.777, -3.777, 1.78], [-1.259, -3.777, 1.78], [-6.294, -7.553, 2.67], [-6.294, -5.036, 2.67], [-3.777, -7.553, 2.67], [-3.777, -5.036, 2.67], [-3.777, -2.518, 2.67], [-1.259, -2.518, 2.67], [-2.518, -2.518, 3.561], [-5.036, -7.553, 3.561], [-5.036, -2.518, 3.561], [-2.518, -7.553, 3.561], [-2.518, -5.036, 3.561], [-5.036, -5.036, 3.561], [-2.521, -6.279, 4.444], [-5.028, -1.272, 4.439], [-2.509, -1.274, 4.442], [-5.038, -6.281, 4.443], [-5.036, -3.777, 4.472], [-2.518, -3.777, 4.472], [-3.781, -6.283, 5.325], [-1.248, -1.27, 5.323], [-3.771, -1.27, 5.322], [-6.296, -6.285, 5.324], [-1.258, -3.779, 5.374], [-3.779, -3.774, 5.377], [-3.775, -0.002, 6.162], [-3.773, -7.552, 6.161], [-6.29, -5.044, 6.271], [-3.776, -2.508, 6.274], [-3.78, -5.042, 6.272], [-1.254, -2.512, 6.269], [-5.032, -7.548, 7.004], [-5.033, -0.009, 7.006], [-2.511, -2.492, 7.16], [-2.514, -5.065, 7.159], [-5.039, -5.062, 7.2], [-5.038, -2.49, 7.196], [-2.51, -1.164, 7.976], [-2.511, -6.392, 7.977], [-5.031, -1.168, 8.002], [-5.032, -6.389, 8.001], [-2.509, -3.778, 8.077], [-5.033, -3.774, 8.131], [-3.754, -0.85, 8.793], [-3.755, -6.702, 8.795], [-1.277, -0.816, 8.835], [-6.313, -6.741, 8.835], [-3.725, -3.777, 8.95], [-1.31, -3.776, 8.994], [-2.436, -2.27, 10.369], [-2.436, -5.284, 10.368], [-4.955, -3.776, 10.522], [-4.912, -0.741, 10.583], [-4.914, -6.813, 10.582], [-5.73, -2.245, 11.652], [-5.73, -5.309, 11.647], [-3.196, -0.764, 11.701], [-3.173, -3.779, 11.682], [-3.196, -6.792, 11.704], [-4.032, -2.282, 12.992], [-1.531, -3.778, 12.996], [-4.032, -5.272, 12.991], [-1.516, -0.759, 13.026], [-6.552, -6.797, 13.027], [-4.856, -6.8, 14.243], [-2.342, -5.287, 14.228], [-4.86, -3.777, 14.232], [-2.342, -2.271, 14.229], [-4.858, -0.758, 14.244], [-5.689, -2.269, 15.514], [-3.172, -0.758, 15.522], [-3.171, -6.801, 15.521], [-5.688, -5.287, 15.515], [-3.173, -3.78, 15.521], [-1.482, -0.758, 16.78], [-6.518, -6.801, 16.777], [-4.0, -5.29, 16.773], [-1.485, -3.778, 16.777], [-3.997, -2.271, 16.776], [-4.829, -3.78, 18.039], [-2.309, -2.269, 18.032], [-4.829, -0.762, 18.038], [-4.828, -6.801, 18.032], [-2.309, -5.291, 18.031], [-5.658, -2.272, 19.322], [-3.14, -0.761, 19.325], [-3.143, -6.802, 19.31], [-5.659, -5.291, 19.31], [-3.14, -3.777, 19.324]]}}, {"contact_face": "(110)", "contact_strains_percent": [0.8, -5.0], "area_angstrom2": 38.0, "formula": "C147Ti27", "electron_barrier_eV": 3.77, "hole_barrier_eV": 1.53, "interface_energy_J_per_m2": 4.34, "k_mesh": [6, 4, 1], "largest_force_eV_per_angstrom": 0.32, "relaxation_settled": true, "thickest_mixed_layer_angstrom": 0.0, "contact_atoms": 54, "contact_atoms_over_3.6_angstrom_from_the_semiconductors": 32, "structure_from_the_learned_potential": {"lattice_angstrom": [[5.035, 0.0, 0.0], [0.0, 7.553, 0.0], [0.411, 2.518, 32.229]], "species": ["Ti", "Ti", "Ti", "C", "C", "C", "C", "C", "Ti", "Ti", "Ti", "C", "Ti", "Ti", "Ti", "C", "C", "C", "C", "C", "C", "C", "C", "C", "C", "C", "C", "C", "C", "C", "C", "C", "C", "C", "C", "C", "C", "C", "C", "C", "C", "C", "C", "C", "C", "C", "C", "C", "C", "C", "C", "C", "C", "C", "C", "C", "C", "C", "C", "C", "C", "C", "C", "C", "C", "C", "C", "C", "C", "C", "C", "C", "C", "C", "C", "C", "C", "C", "C", "C", "C", "C", "C", "C", "C", "C", "C", "C", "C", "C", "C", "C", "C", "C", "C", "C", "C", "C", "C", "C", "C", "C", "C", "C", "C", "C", "C", "C", "C", "C", "C", "C", "C", "C", "C", "C", "C", "C", "C", "C", "C", "C", "C", "C", "C", "C", "C", "C", "C", "C", "C", "C", "C", "C", "C", "C", "C", "C", "C", "C", "C", "Ti", "Ti", "Ti", "C", "Ti", "Ti", "Ti", "C", "C", "C", "C", "C", "Ti", "Ti", "Ti", "Ti", "Ti", "Ti", "C", "C", "C", "Ti", "Ti", "Ti", "C", "C", "C", "Ti", "Ti", "Ti", "C", "C", "C"], "cartesian_positions_angstrom": [[0.011, 5.037, -13.472], [1.696, 2.517, -13.468], [3.361, 0.003, -13.468], [0.01, 1.26, -13.421], [1.681, 6.301, -13.414], [3.375, 3.77, -13.414], [0.874, 3.762, -11.922], [4.181, 6.312, -11.924], [4.228, 2.53, -11.929], [0.83, 7.546, -11.926], [2.529, 5.037, -11.881], [2.529, 1.26, -11.862], [0.011, 5.039, -10.51], [1.733, 2.58, -10.438], [3.326, 7.496, -10.439], [1.62, 6.323, -10.247], [3.427, 3.759, -10.247], [0.009, 1.264, -9.946], [3.921, 1.288, -8.903], [1.125, 1.231, -8.898], [0.99, 6.283, -8.864], [4.065, 3.793, -8.87], [4.176, 6.282, -8.84], [0.867, 3.797, -8.842], [3.84, 7.557, -8.04], [1.22, 0.004, -8.031], [1.195, 2.519, -8.043], [3.822, 2.52, -8.045], [3.844, 5.055, -8.009], [1.198, 5.018, -8.006], [2.53, 7.539, -7.173], [2.514, 2.54, -7.176], [2.52, 5.038, -7.17], [0.02, 0.02, -7.07], [5.014, 2.49, -7.066], [5.038, 5.04, -7.036], [2.522, 1.264, -6.271], [2.524, 3.782, -6.255], [2.52, 6.296, -6.258], [0.003, 6.304, -6.196], [-0.004, 3.77, -6.203], [5.038, 1.254, -6.192], [3.771, 6.295, -5.338], [1.275, 1.26, -5.343], [3.771, 3.775, -5.332], [1.265, 3.77, -5.342], [3.768, 1.256, -5.336], [1.27, 6.297, -5.337], [3.769, 7.549, -4.446], [3.765, 2.519, -4.446], [3.772, 5.036, -4.446], [1.268, 7.555, -4.448], [1.269, 2.514, -4.446], [1.263, 5.035, -4.45], [2.518, 0.0, -3.561], [2.518, 2.518, -3.561], [2.518, 5.036, -3.561], [0.0, 0.0, -3.561], [0.0, 2.518, -3.561], [0.0, 5.036, -3.561], [2.518, 1.259, -2.67], [2.518, 3.777, -2.67], [2.518, 6.294, -2.67], [0.0, 1.259, -2.67], [0.0, 3.777, -2.67], [5.036, 6.294, -2.67], [3.777, 6.294, -1.78], [3.777, 1.259, -1.78], [3.777, 3.777, -1.78], [1.259, 6.294, -1.78], [1.259, 1.259, -1.78], [1.259, 3.777, -1.78], [3.777, 7.553, -0.89], [3.777, 2.518, -0.89], [3.777, 5.036, -0.89], [1.259, 7.553, -0.89], [1.259, 2.518, -0.89], [1.259, 5.036, -0.89], [0.0, 5.036, 0.0], [0.0, 0.0, 0.0], [0.0, 2.518, 0.0], [2.518, 5.036, 0.0], [2.518, 0.0, 0.0], [2.518, 2.518, 0.0], [0.0, 6.294, 0.89], [0.0, 1.259, 0.89], [0.0, 3.777, 0.89], [2.518, 6.294, 0.89], [2.518, 1.259, 0.89], [2.518, 3.777, 0.89], [1.259, 3.777, 1.78], [1.259, 6.294, 1.78], [1.259, 1.259, 1.78], [3.777, 3.777, 1.78], [3.777, 6.294, 1.78], [3.777, 1.259, 1.78], [1.259, 5.036, 2.67], [1.259, 7.553, 2.67], [1.259, 2.518, 2.67], [3.777, 5.036, 2.67], [3.777, 7.553, 2.67], [3.777, 2.518, 2.67], [2.518, 2.518, 3.561], [2.518, 5.036, 3.561], [2.518, 0.0, 3.561], [5.036, 2.518, 3.561], [5.036, 5.036, 3.561], [5.036, 0.0, 3.561], [2.501, 1.257, 4.446], [0.006, 3.782, 4.448], [2.513, 3.78, 4.449], [2.514, 6.291, 4.45], [0.012, 1.256, 4.449], [0.011, 6.291, 4.453], [3.773, 1.254, 5.296], [3.779, 3.778, 5.309], [3.779, 6.298, 5.308], [1.258, 3.781, 5.375], [1.26, 1.256, 5.379], [1.263, 6.301, 5.382], [3.772, 2.513, 6.15], [3.753, 7.541, 6.18], [3.793, 5.054, 6.173], [1.254, 2.515, 6.277], [1.249, 0.019, 6.293], [1.269, 5.028, 6.283], [4.968, 2.503, 7.122], [2.574, 2.538, 7.124], [4.969, 7.554, 7.155], [4.995, 5.036, 7.141], [2.556, -0.002, 7.153], [2.578, 5.029, 7.149], [2.912, 3.76, 7.956], [4.639, 1.277, 7.954], [4.765, 3.766, 7.983], [2.792, 1.271, 7.98], [4.895, 6.265, 8.009], [2.652, 6.317, 8.01], [3.776, 6.294, 9.057], [0.352, 3.801, 9.364], [2.163, 1.236, 9.362], [2.058, 4.973, 9.55], [0.462, 0.06, 9.55], [3.779, 2.52, 9.623], [1.258, 6.293, 10.976], [1.259, 2.516, 10.993], [4.595, 5.026, 11.037], [2.958, 0.011, 11.039], [4.641, 1.242, 11.036], [2.912, 3.792, 11.036], [2.106, 1.251, 12.526], [0.412, 3.781, 12.526], [3.776, 6.293, 12.533], [2.091, 5.037, 12.58], [0.427, 7.551, 12.581], [3.777, 2.518, 12.585], [2.941, 7.553, 14.122], [4.615, 5.036, 14.121], [1.26, 2.518, 14.114], [4.62, 1.256, 14.116], [1.26, 6.293, 14.116], [2.934, 3.776, 14.116], [0.422, 7.554, 15.673], [2.1, 5.036, 15.671], [3.778, 2.518, 15.669], [2.099, 1.258, 15.672], [3.778, 6.294, 15.672], [0.42, 3.775, 15.67], [2.939, 7.555, 17.228], [4.62, 5.036, 17.22], [1.259, 2.519, 17.22], [4.614, 1.26, 17.226], [1.263, 6.293, 17.226], [2.938, 3.776, 17.226]]}, "structure_relaxed_in_r2scan": {"lattice_angstrom": [[5.035, 0.0, 0.0], [0.0, 7.553, 0.0], [0.418, 2.516, 32.176]], "species": ["Ti", "Ti", "Ti", "C", "C", "C", "C", "C", "Ti", "Ti", "Ti", "C", "Ti", "Ti", "Ti", "C", "C", "C", "C", "C", "C", "C", "C", "C", "C", "C", "C", "C", "C", "C", "C", "C", "C", "C", "C", "C", "C", "C", "C", "C", "C", "C", "C", "C", "C", "C", "C", "C", "C", "C", "C", "C", "C", "C", "C", "C", "C", "C", "C", "C", "C", "C", "C", "C", "C", "C", "C", "C", "C", "C", "C", "C", "C", "C", "C", "C", "C", "C", "C", "C", "C", "C", "C", "C", "C", "C", "C", "C", "C", "C", "C", "C", "C", "C", "C", "C", "C", "C", "C", "C", "C", "C", "C", "C", "C", "C", "C", "C", "C", "C", "C", "C", "C", "C", "C", "C", "C", "C", "C", "C", "C", "C", "C", "C", "C", "C", "C", "C", "C", "C", "C", "C", "C", "C", "C", "C", "C", "C", "C", "C", "C", "Ti", "Ti", "Ti", "C", "Ti", "Ti", "Ti", "C", "C", "C", "C", "C", "Ti", "Ti", "Ti", "Ti", "Ti", "Ti", "C", "C", "C", "Ti", "Ti", "Ti", "C", "C", "C", "Ti", "Ti", "Ti", "C", "C", "C"], "cartesian_positions_angstrom": [[-0.001, 5.035, -13.469], [1.683, 2.519, -13.458], [3.351, -0.001, -13.457], [-0.001, 1.259, -13.414], [1.666, 6.3, -13.41], [3.368, 3.771, -13.41], [0.856, 3.767, -11.901], [4.178, 6.305, -11.901], [4.223, 2.529, -11.922], [0.812, 7.542, -11.923], [2.517, 5.036, -11.886], [2.517, 1.259, -11.855], [-0.001, 5.036, -10.478], [1.751, 2.579, -10.42], [3.283, 7.493, -10.42], [1.603, 6.329, -10.274], [3.431, 3.743, -10.274], [-0.0, 1.259, -9.94], [3.907, 1.283, -8.9], [1.129, 1.235, -8.9], [0.943, 6.29, -8.862], [4.09, 3.78, -8.862], [4.21, 6.28, -8.844], [0.824, 3.792, -8.844], [3.846, 7.553, -8.032], [1.225, 0.001, -8.036], [1.189, 2.52, -8.033], [3.81, 2.516, -8.034], [3.842, 5.043, -8.013], [1.192, 5.03, -8.012], [2.528, 7.533, -7.176], [2.505, 2.543, -7.177], [2.516, 5.035, -7.184], [0.019, 0.022, -7.07], [5.018, 2.497, -7.07], [5.034, 5.036, -7.041], [2.518, 1.262, -6.283], [2.517, 3.782, -6.26], [2.517, 6.289, -6.262], [0.002, 6.305, -6.195], [-0.0, 3.768, -6.194], [5.035, 1.26, -6.201], [3.77, 6.301, -5.338], [1.272, 1.259, -5.351], [3.768, 3.77, -5.337], [1.266, 3.77, -5.336], [3.764, 1.258, -5.351], [1.268, 6.299, -5.336], [3.767, 7.561, -4.451], [3.768, 2.509, -4.451], [3.769, 5.036, -4.453], [1.267, 7.561, -4.452], [1.269, 2.51, -4.451], [1.267, 5.034, -4.452], [2.518, 0.0, -3.561], [2.518, 2.518, -3.561], [2.518, 5.036, -3.561], [0.0, 0.0, -3.561], [0.0, 2.518, -3.561], [0.0, 5.036, -3.561], [2.518, 1.259, -2.67], [2.518, 3.777, -2.67], [2.518, 6.294, -2.67], [0.0, 1.259, -2.67], [0.0, 3.777, -2.67], [5.036, 6.294, -2.67], [3.777, 6.294, -1.78], [3.777, 1.259, -1.78], [3.777, 3.777, -1.78], [1.259, 6.294, -1.78], [1.259, 1.259, -1.78], [1.259, 3.777, -1.78], [3.777, 7.553, -0.89], [3.777, 2.518, -0.89], [3.777, 5.036, -0.89], [1.259, 7.553, -0.89], [1.259, 2.518, -0.89], [1.259, 5.036, -0.89], [0.0, 5.036, 0.0], [0.0, 0.0, 0.0], [0.0, 2.518, 0.0], [2.518, 5.036, 0.0], [2.518, 0.0, 0.0], [2.518, 2.518, 0.0], [0.0, 6.294, 0.89], [0.0, 1.259, 0.89], [0.0, 3.777, 0.89], [2.518, 6.294, 0.89], [2.518, 1.259, 0.89], [2.518, 3.777, 0.89], [1.259, 3.777, 1.78], [1.259, 6.294, 1.78], [1.259, 1.259, 1.78], [3.777, 3.777, 1.78], [3.777, 6.294, 1.78], [3.777, 1.259, 1.78], [1.259, 5.036, 2.67], [1.259, 7.553, 2.67], [1.259, 2.518, 2.67], [3.777, 5.036, 2.67], [3.777, 7.553, 2.67], [3.777, 2.518, 2.67], [2.518, 2.518, 3.561], [2.518, 5.036, 3.561], [2.518, 0.0, 3.561], [5.036, 2.518, 3.561], [5.036, 5.036, 3.561], [5.036, 0.0, 3.561], [2.508, 1.256, 4.451], [0.006, 3.78, 4.45], [2.513, 3.779, 4.454], [2.51, 6.294, 4.453], [0.007, 1.257, 4.452], [0.008, 6.294, 4.448], [3.775, 1.249, 5.308], [3.778, 3.781, 5.314], [3.779, 6.297, 5.308], [1.256, 3.772, 5.377], [1.259, 1.262, 5.379], [1.256, 6.296, 5.382], [3.777, 2.513, 6.155], [3.749, 7.532, 6.179], [3.792, 5.059, 6.177], [1.258, 2.519, 6.3], [1.243, 0.016, 6.291], [1.271, 5.02, 6.287], [4.968, 2.501, 7.124], [2.585, 2.531, 7.123], [4.957, 7.546, 7.142], [4.997, 5.03, 7.144], [2.549, 0.001, 7.15], [2.588, 5.036, 7.144], [2.951, 3.764, 7.958], [4.596, 1.266, 7.955], [4.723, 3.764, 7.97], [2.824, 1.268, 7.972], [4.907, 6.263, 8.013], [2.642, 6.32, 8.013], [3.774, 6.292, 9.049], [0.343, 3.808, 9.385], [2.17, 1.223, 9.385], [2.022, 4.973, 9.531], [0.49, 0.058, 9.53], [3.774, 2.516, 9.588], [1.256, 6.292, 10.966], [1.257, 2.516, 10.996], [4.587, 5.022, 11.034], [2.962, 0.009, 11.033], [4.631, 1.246, 11.011], [2.918, 3.785, 11.011], [2.107, 1.252, 12.521], [0.406, 3.78, 12.52], [3.774, 6.292, 12.525], [2.09, 5.032, 12.569], [0.423, 7.552, 12.568], [3.774, 2.516, 12.579], [2.934, 7.551, 14.106], [4.614, 5.034, 14.107], [1.257, 2.516, 14.103], [4.617, 1.256, 14.094], [1.257, 6.293, 14.096], [2.932, 3.775, 14.093], [0.417, 7.552, 15.642], [2.096, 5.034, 15.643], [3.775, 2.516, 15.644], [2.096, 1.257, 15.643], [3.776, 6.293, 15.644], [0.417, 3.775, 15.642], [2.935, 7.552, 17.183], [4.613, 5.034, 17.18], [1.258, 2.516, 17.18], [4.61, 1.258, 17.193], [1.26, 6.292, 17.193], [2.935, 3.775, 17.191]]}}], "run_times": ["structure search with the learned potential PET-MAD, 4 runs (174 to 255 atoms): 1,067 to 1,537 s each on 16 vCPUs (AMD EPYC, Intel Xeon).", "r²SCAN relaxation in our DFT code, 2 runs (174 to 187 atoms): 348 to 532 s each on 16 vCPUs (AMD EPYC, Intel Xeon).", "r²SCAN single point in our DFT code (187 atoms): 263 s on 16 vCPUs (AMD EPYC).", "r²SCAN single point in our DFT code (174 atoms): 166 s on 16 vCPUs (Intel Xeon)."]}